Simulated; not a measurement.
{"series": "Pt on W's site in different crystals", "what_changes": "the host, in order of its band gap", "about": "These values are gathered from the members' own records, and the series may have further members that aren't given here. A pair of members is compared in the methods that have both. The methods disagree on it if two put it in opposite orders, each by more than any stated margin, and it's otherwise too close to tell if one is within that margin. Signs are counted likewise. A percentage is null where the mean size is within the margin. Agreement between methods doesn't show that they're right.", "quantities": [{"quantity": "the donor level, at which it stops being positive, in eV below the conduction-band bottom", "methods_and_checks": ["Each member is one guest atom in a supercell at one k-point, corrected for the cell's size, and usually by a larger cell in r²SCAN, which in narrow gaps has four. With VASP its structures were searched for in PBEsol and relaxed in r²SCAN, with rVV10 where that is named. The hybrids HSE06 and DD-RSH-CAM, in our DFT code, start mainly from those and from each other's, and r²SCAN's levels are set against HSE06's band edges, so the three aren't independent. Spin–orbit coupling is left out. Where an element has several sites, members may be on different ones. A value that isn't settled is left out, and the members' own records have further doubts. On 104 measured levels r²SCAN was 14% of the gap off on average, which passed our mark. It missed on 3d metals on a site and in Ge. On 105 measured levels HSE06 was 13% of the gap off on average, which passed our mark. It missed on 3d metals on a site, on interstitials and in Ge. On 98 measured levels DD-RSH-CAM was 16% of the gap off on average, which passed our mark. It missed on 3d metals on a site, on interstitials, in Ge, on single acceptors, on interstitial hydrogen and on 3d metals. The tests of the method as it's run here weren't blind: the calculation, and our rules for which values count, were refined after results on those cases had been seen, though nothing was fitted to them. In earlier blind tests against measurement, all three passed our mark on hydrogen and missed it on single donors, and r²SCAN passed it on 3d metals and missed it on single acceptors. A level in the gap is never negative, so the tally of signs says nothing here."], "members": [{"member": "WSe2 (P6_3/mmc)", "r²SCAN+rVV10": 1.18, "HSE06": 1.21, "DD-RSH-CAM": 1.17}, {"member": "WO3 (P2_1/c)", "r²SCAN": 2.08, "HSE06": 2.3, "DD-RSH-CAM": 2.2}], "agreement": {"margin": 0.05, "all methods": {"on_each_member's_sign": {"agree": 2, "disagree": 0}, "on_each_pair's_order": {"agree": 1, "disagree": 0}}, "DD-RSH-CAM against HSE06": {"on_each_member's_sign": {"agree": 2, "disagree": 0}, "on_each_pair's_order": {"agree": 1, "disagree": 0}, "mean_difference": -0.07, "mean_absolute_difference_as_percent_of_the_mean_size": 4.0, "mean_absolute_difference_in_changes_between_members_as_percent_of_their_mean_size": 5.5}}}, {"quantity": "the acceptor level, at which it turns negative, in eV above the valence-band top", "methods_and_checks": ["Each member is one guest atom in a supercell at one k-point, corrected for the cell's size, and usually by a larger cell in r²SCAN, which in narrow gaps has four. With VASP its structures were searched for in PBEsol and relaxed in r²SCAN, with rVV10 where that is named. The hybrids HSE06 and DD-RSH-CAM, in our DFT code, start mainly from those and from each other's, and r²SCAN's levels are set against HSE06's band edges, so the three aren't independent. Spin–orbit coupling is left out. Where an element has several sites, members may be on different ones. A value that isn't settled is left out, and the members' own records have further doubts. On 104 measured levels r²SCAN was 14% of the gap off on average, which passed our mark. It missed on 3d metals on a site and in Ge. On 105 measured levels HSE06 was 13% of the gap off on average, which passed our mark. It missed on 3d metals on a site, on interstitials and in Ge. On 98 measured levels DD-RSH-CAM was 16% of the gap off on average, which passed our mark. It missed on 3d metals on a site, on interstitials, in Ge, on single acceptors, on interstitial hydrogen and on 3d metals. The tests of the method as it's run here weren't blind: the calculation, and our rules for which values count, were refined after results on those cases had been seen, though nothing was fitted to them. In earlier blind tests against measurement, all three passed our mark on hydrogen and missed it on single donors, and r²SCAN passed it on 3d metals and missed it on single acceptors. A level in the gap is never negative, so the tally of signs says nothing here."], "members": [{"member": "WSe2 (P6_3/mmc)", "r²SCAN+rVV10": 0.76, "HSE06": 0.69, "DD-RSH-CAM": 0.7}, {"member": "WO3 (P2_1/c)", "r²SCAN": 1.17, "HSE06": 1.12, "DD-RSH-CAM": 1.87}], "agreement": {"margin": 0.05, "all methods": {"on_each_member's_sign": {"agree": 2, "disagree": 0}, "on_each_pair's_order": {"agree": 1, "disagree": 0}}, "DD-RSH-CAM against HSE06": {"on_each_member's_sign": {"agree": 2, "disagree": 0}, "on_each_pair's_order": {"agree": 1, "disagree": 0}, "mean_difference": 0.38, "mean_absolute_difference_as_percent_of_the_mean_size": 42.0, "mean_absolute_difference_in_changes_between_members_as_percent_of_their_mean_size": 172.1}}}, {"quantity": "formation energy from the elements at 0 K, with the Fermi level in mid-gap, in eV", "methods_and_checks": ["The guest comes from its element at 0 K, and any atom that it replaces returns to its own, so no compound limits their chemical potentials. The Fermi level is in the middle of HSE06's gap, and each method has its own lowest charge there. The elements have r²SCAN's structures and magnetic orders in each method, but for weak moments and moves worth under 0.05 eV, and any change that r²SCAN found in a larger supercell is added in each. Unless it's noted otherwise, the r²SCAN and rev-vdW-DF2 values are VASP's, shifted by our DFT code's difference from it on single points in r²SCAN. The HSE06 value comes from the same code and supercells as its levels, with no dispersion forces. The rev-vdW-DF2 value comes from single points in VASP on r²SCAN's structures and spins, at each charge within 0.5 eV of the lowest in r²SCAN. HSE06's and rev-vdW-DF2's formation energies haven't been checked against measurements."], "members": [{"member": "WSe2 (P6_3/mmc)", "note": "The charge in mid-gap is 0 in r²SCAN+rVV10, −1 in HSE06, 0 in rev-vdW-DF2. HSE06's value rests on elemental Pt and W, and a hybrid is poorly suited to a metal with partly filled d bands.", "r²SCAN+rVV10": 3.6, "HSE06": 3.54, "rev-vdW-DF2": 3.52}, {"member": "WO3 (P2_1/c)", "note": "The charge in mid-gap is −1 in r²SCAN, −2 in rev-vdW-DF2.", "r²SCAN": 9.57, "rev-vdW-DF2": 9.24}]}]}